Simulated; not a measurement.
{"series": "Ions by the loss of X from Ti(NH2)X2, in the gas", "what_changes": "the ligand X", "about": "These values are gathered from the members' own records, and the series may have further members that aren't given here. A pair of members is compared in the methods that have both. The methods disagree on it if two put it in opposite orders, each by more than any stated margin, and it's otherwise too close to tell if one is within that margin. Signs are counted likewise. A percentage is null where the mean size is within the margin. Agreement between methods doesn't show that they're right.", "quantities": [{"quantity": "the threshold at 0 K of dissociative attachment, with the electron on what is lost, in eV", "methods_and_checks": ["A threshold is the least energy that an electron has to bring for the parts at rest, with no barrier or resonance calculated, and a negative one means that the step gives out energy. Single points in PySCF, in a triple-zeta basis with diffuse functions (quadruple zeta for CCSD(T)), on ωB97X-D3(BJ) structures, with a shared spin–orbit shift and, unless the value is vertical, zero-point energy. A member may never have been made. Each ion has the lowest form that any start reached. Other isomers weren't searched for, and may lie lower. Thresholds of attachment aren't checked against measurements."], "members": [{"member": "e⁻ + TiF2(NH2) → TiF(NH2) + F⁻ (X = F)", "ωB97M-V": 3.13, "PBE0-D3(BJ)": 3.15, "r²SCAN-D4": 3.31, "B2GP-PLYP-D3(BJ)": 3.13, "CCSD(T)": 3.3}, {"member": "e⁻ + TiCl2(NH2) → TiCl(NH2) + Cl⁻ (X = Cl)", "ωB97M-V": 1.19, "PBE0-D3(BJ)": 1.28, "r²SCAN-D4": 1.4, "B2GP-PLYP-D3(BJ)": 1.34, "CCSD(T)": 1.43}, {"member": "e⁻ + Ti(NH2)(NMe2)2 → Ti(NH2)(NMe2) + NMe2⁻ (X = NMe2, dimethylamido)", "note": "Ti(NH2)(NMe2) keeps 1 imaginary mode, of up to 124i cm⁻¹, which pushing the atoms that way didn't remove.", "ωB97M-V": 3.07, "PBE0-D3(BJ)": 3.05, "r²SCAN-D4": 3.04, "B2GP-PLYP-D3(BJ)": 3.19}], "agreement": {"margin": 0.05, "all methods": {"on_each_member's_sign": {"agree": 3, "disagree": 0}, "on_each_pair's_order": {"agree": 2, "disagree": 1}}, "PBE0-D3(BJ) against ωB97M-V": {"on_each_member's_sign": {"agree": 3, "disagree": 0}, "on_each_pair's_order": {"agree": 3, "disagree": 0}, "mean_difference": 0.03, "mean_absolute_difference_as_percent_of_the_mean_size": 1.8, "mean_absolute_difference_in_changes_between_members_as_percent_of_their_mean_size": 5.7}, "r²SCAN-D4 against ωB97M-V": {"on_each_member's_sign": {"agree": 3, "disagree": 0}, "on_each_pair's_order": {"agree": 3, "disagree": 0}, "mean_difference": 0.12, "mean_absolute_difference_as_percent_of_the_mean_size": 5.7, "mean_absolute_difference_in_changes_between_members_as_percent_of_their_mean_size": 12.4}, "B2GP-PLYP-D3(BJ) against ωB97M-V": {"on_each_member's_sign": {"agree": 3, "disagree": 0}, "on_each_pair's_order": {"agree": 2, "disagree": 1}, "mean_difference": 0.09, "mean_absolute_difference_as_percent_of_the_mean_size": 3.7, "mean_absolute_difference_in_changes_between_members_as_percent_of_their_mean_size": 7.7}, "CCSD(T) against ωB97M-V": {"on_each_member's_sign": {"agree": 2, "disagree": 0}, "on_each_pair's_order": {"agree": 1, "disagree": 0}, "mean_difference": 0.205, "mean_absolute_difference_as_percent_of_the_mean_size": 9.5, "mean_absolute_difference_in_changes_between_members_as_percent_of_their_mean_size": 3.6}}}, {"quantity": "the threshold at 0 K of dissociative ionisation, in eV", "methods_and_checks": ["A threshold is the least energy that an electron has to bring for the parts at rest, with no barrier or resonance calculated, and a negative one means that the step gives out energy. Single points in PySCF, in a triple-zeta basis with diffuse functions (quadruple zeta for CCSD(T)), on ωB97X-D3(BJ) structures, with a shared spin–orbit shift and, unless the value is vertical, zero-point energy. A member may never have been made. Each ion has the lowest form that any start reached. Other isomers weren't searched for, and may lie lower. The check that follows covers only the members that are marked as within it. On 16 measured thresholds of dissociative ionisation (of halomethanes, three hydrides and three carbonyls), ωB97M-V is off by a mean of 0.25 eV (2.1%), which passes the limit of 3% that was set beforehand, as do its trends."], "members": [{"member": "e⁻ + TiF2(NH2) → TiF(NH2)⁺ + F + 2 e⁻ (X = F)", "ωB97M-V": 13.45, "PBE0-D3(BJ)": 13.38, "r²SCAN-D4": 13.61, "B2GP-PLYP-D3(BJ)": 13.5, "CCSD(T)": 13.68}, {"member": "e⁻ + TiCl2(NH2) → TiCl(NH2)⁺ + Cl + 2 e⁻ (X = Cl)", "ωB97M-V": 11.96, "PBE0-D3(BJ)": 11.95, "r²SCAN-D4": 12.08, "B2GP-PLYP-D3(BJ)": 12.0, "CCSD(T)": 12.12}, {"member": "e⁻ + Ti(NH2)(NMe2)2 → Ti(NH2)(NMe2)⁺ + NMe2 + 2 e⁻ (X = NMe2, dimethylamido)", "ωB97M-V": 9.52, "PBE0-D3(BJ)": 9.45, "r²SCAN-D4": 9.49, "B2GP-PLYP-D3(BJ)": 9.62}], "agreement": {"margin": 0.05, "all methods": {"on_each_member's_sign": {"agree": 3, "disagree": 0}, "on_each_pair's_order": {"agree": 3, "disagree": 0}}, "PBE0-D3(BJ) against ωB97M-V": {"on_each_member's_sign": {"agree": 3, "disagree": 0}, "on_each_pair's_order": {"agree": 3, "disagree": 0}, "mean_difference": -0.05, "mean_absolute_difference_as_percent_of_the_mean_size": 0.4, "mean_absolute_difference_in_changes_between_members_as_percent_of_their_mean_size": 1.5}, "r²SCAN-D4 against ωB97M-V": {"on_each_member's_sign": {"agree": 3, "disagree": 0}, "on_each_pair's_order": {"agree": 3, "disagree": 0}, "mean_difference": 0.0833, "mean_absolute_difference_as_percent_of_the_mean_size": 0.9, "mean_absolute_difference_in_changes_between_members_as_percent_of_their_mean_size": 4.8}, "B2GP-PLYP-D3(BJ) against ωB97M-V": {"on_each_member's_sign": {"agree": 3, "disagree": 0}, "on_each_pair's_order": {"agree": 3, "disagree": 0}, "mean_difference": 0.0633, "mean_absolute_difference_as_percent_of_the_mean_size": 0.5, "mean_absolute_difference_in_changes_between_members_as_percent_of_their_mean_size": 1.5}, "CCSD(T) against ωB97M-V": {"on_each_member's_sign": {"agree": 2, "disagree": 0}, "on_each_pair's_order": {"agree": 1, "disagree": 0}, "mean_difference": 0.195, "mean_absolute_difference_as_percent_of_the_mean_size": 1.5, "mean_absolute_difference_in_changes_between_members_as_percent_of_their_mean_size": 4.7}}}, {"quantity": "the threshold at 0 K of dissociative attachment, with the electron on what remains, in eV", "methods_and_checks": ["A threshold is the least energy that an electron has to bring for the parts at rest, with no barrier or resonance calculated, and a negative one means that the step gives out energy. Single points in PySCF, in a triple-zeta basis with diffuse functions (quadruple zeta for CCSD(T)), on ωB97X-D3(BJ) structures, with a shared spin–orbit shift and, unless the value is vertical, zero-point energy. A member may never have been made. Each ion has the lowest form that any start reached. Other isomers weren't searched for, and may lie lower. Thresholds of attachment aren't checked against measurements."], "members": [{"member": "e⁻ + TiF2(NH2) → TiF(NH2)⁻ + F (X = F)", "note": "In the reference determinant of CCSD(T), TiF(NH2)⁻ is a mixture of spins (⟨S²⟩ is 0.97, against 0.75 for a pure doublet), which makes CCSD(T) and B2GP-PLYP-D3(BJ) less sure.", "ωB97M-V": 5.76, "PBE0-D3(BJ)": 5.82, "r²SCAN-D4": 6.09, "B2GP-PLYP-D3(BJ)": 5.93, "CCSD(T)": 5.85}, {"member": "e⁻ + TiCl2(NH2) → TiCl(NH2)⁻ + Cl (X = Cl)", "note": "In the reference determinant of CCSD(T), TiCl(NH2)⁻ is a mixture of spins (⟨S²⟩ is 1.03, against 0.75 for a pure doublet), which makes CCSD(T) and B2GP-PLYP-D3(BJ) less sure.", "ωB97M-V": 3.9, "PBE0-D3(BJ)": 4.13, "r²SCAN-D4": 4.31, "B2GP-PLYP-D3(BJ)": 4.18, "CCSD(T)": 4.02}, {"member": "e⁻ + Ti(NH2)(NMe2)2 → Ti(NH2)(NMe2)⁻ + NMe2 (X = NMe2, dimethylamido)", "note": "In the reference determinant of B2GP-PLYP-D3(BJ), Ti(NH2)(NMe2)⁻ is a mixture of spins (⟨S²⟩ is 1.39, against 0.75 for a pure doublet), which makes B2GP-PLYP-D3(BJ) less sure.", "ωB97M-V": 3.14, "PBE0-D3(BJ)": 3.17, "r²SCAN-D4": 3.22, "B2GP-PLYP-D3(BJ)": 3.43}], "agreement": {"margin": 0.05, "all methods": {"on_each_member's_sign": {"agree": 3, "disagree": 0}, "on_each_pair's_order": {"agree": 3, "disagree": 0}}, "PBE0-D3(BJ) against ωB97M-V": {"on_each_member's_sign": {"agree": 3, "disagree": 0}, "on_each_pair's_order": {"agree": 3, "disagree": 0}, "mean_difference": 0.107, "mean_absolute_difference_as_percent_of_the_mean_size": 2.5, "mean_absolute_difference_in_changes_between_members_as_percent_of_their_mean_size": 7.6}, "r²SCAN-D4 against ωB97M-V": {"on_each_member's_sign": {"agree": 3, "disagree": 0}, "on_each_pair's_order": {"agree": 3, "disagree": 0}, "mean_difference": 0.273, "mean_absolute_difference_as_percent_of_the_mean_size": 6.4, "mean_absolute_difference_in_changes_between_members_as_percent_of_their_mean_size": 12.6}, "B2GP-PLYP-D3(BJ) against ωB97M-V": {"on_each_member's_sign": {"agree": 3, "disagree": 0}, "on_each_pair's_order": {"agree": 3, "disagree": 0}, "mean_difference": 0.247, "mean_absolute_difference_as_percent_of_the_mean_size": 5.8, "mean_absolute_difference_in_changes_between_members_as_percent_of_their_mean_size": 4.6}, "CCSD(T) against ωB97M-V": {"on_each_member's_sign": {"agree": 2, "disagree": 0}, "on_each_pair's_order": {"agree": 1, "disagree": 0}, "mean_difference": 0.105, "mean_absolute_difference_as_percent_of_the_mean_size": 2.2, "mean_absolute_difference_in_changes_between_members_as_percent_of_their_mean_size": 1.6}}}]}